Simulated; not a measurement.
{"formula": "La3Rh4Ge4", "space_group": "I-43m", "property": "plasma frequency and Fermi velocity", "method": {"name": "r²SCAN", "program": "The DFT code and BoltzTraP2 26.3.1", "known_error": "In our tests on 28 metals, its plasma frequencies missed the measured ones by 13% in the median and were mostly too high, most of all in the magnets Fe and FeSn, at 1.7 and 2.6 times the measured."}, "notes": ["BoltzTraP2 interpolated the bands from 256 irreducible k-points. The sums over the Fermi surface are at 300 K, without spin–orbit coupling. The plasma frequency is Drude's, unscreened. All electrons are taken to have one mean free path λ, which isn't calculated. Correlations that make electrons heavier are left out.", "These are the figures of the magnetic order that is given, and can change much with that order."], "caution": "The crystal's structure or ground state is in some doubt; see the notes after the results.", "structure": {"cell": {"a": 7.68}, "sites": [["La", "6b", 0, 0.5, 0.5], ["Rh", "8c", 0.133, 0.133, 0.133], ["Ge", "8c", 0.3116, 0.3116, 0.3116]], "relaxed_in": "r²SCAN", "starting_structure": "a guess, made by putting other elements into a known structure and scaling its cell"}, "values": {"plasma_frequency_eV": 1.92, "rms_fermi_velocity_1e5_m_per_s": 1.95, "resistivity_times_mean_free_path_1e-16_ohm_m2": 28.6, "spin_polarisation_of_current_percent": 72}, "ground_state": {"method": "r²SCAN", "program": "dft", "energy_above_hull_meV_per_atom": 101, "magnetic_order": "ferromagnetic", "kind_of_order_is_decided_in_this_method": false}, "notes_on_the_results": {"notes": ["The mean plasma frequency is 1.78 eV for the majority spin and 0.72 eV for the minority spin, which add in squares. In these sums the two spins have 0.65 and 0.11 states per eV and atom, with root-mean-square velocities of 1.95 and 1.92 × 10⁵ m/s. With one relaxation time, the current's spin polarisation is 72%, in favour of the majority spin.", "The remaining notes are on the crystal's structure and ground state.", "The crystal lies 101 meV per atom above another structure of this formula, one from the Materials Project in space group Immm.", "The magnetic order is undecided, since the lowest states are too close to rank with confidence. DFT often gives a metal weak moments that the real one lacks, so this one's may not be real."]}, "run_times": {"this_property": ["r²SCAN single point with band energies, 7 runs (11 atoms, 8×8×8 k-mesh, spin-polarised): from 16 s (bands at 47 k-points) to 2.4 min (bands at 320 k-points) on 16 vCPUs, summing to 8.4 min.", "BoltzTraP2, band interpolation and Boltzmann transport, 4 runs (11 atoms): from 4 s (8 bands, 20 irreducible k-points) to 5 s (9 bands, 256 irreducible k-points) on 4 vCPUs (AMD EPYC), summing to 18 s.", "Together these used 2.3 vCPU-hours."]}}